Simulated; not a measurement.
{"formula": "CdP2", "space_group": "P4_32_12", "property": "point defect", "of": {"defect": "interstitial H"}, "method": {"name": "r²SCAN supercell at one k-point, searched from several starting structures in PBEsol, corrected for its size, and set against HSE06's band edges", "program": "VASP 6.6.1, with our DFT code for the band edges and the permittivity, and pydefect 0.10.1 for the correction", "known_error": "This sort of defect wasn't checked systematically, but donors' levels deeper than 0.1 eV were 0.4 eV from measured ones on average, and anion vacancies' 0.6 eV; formation energies were 0.5 eV off for Schottky and Frenkel pairs, nearly all in halides, and a like calculation of neutral oxygen vacancies was 0.8 eV off."}, "notes": ["Charges from +1 to −1 were calculated, in a supercell of 96 atoms whose images lie 10.6 Å apart. There, at one mean-value k-point, away from Γ, VASP relaxed 14 defect structures with PBEsol, and then, with r²SCAN, the best at each charge that the defect held. A relaxation stops, often at its first step in the second functional, once it is predicted to gain under 4 meV more in the first or 8 meV in the second, and that gain is counted. One that runs out of steps may have up to 50 meV left. The size correction (after Kumagai and Oba) uses a static permittivity of 10.4 to 10.8 by axis.", "H₂ is taken as no richer than at 1000 K and 1 bar, and all else is at 0 K.", "Only its likeliest places were calculated, so a lower one may have been missed. Only the nearest neighbours are listed, so longer bonds may be left out.", "The remaining notes are on the crystal's structure and ground state.", "The gap in r²SCAN is typically 20 to 30% too narrow, by our tests."], "structure": {"cell": {"a": 5.317, "c": 19.838}, "sites": [["Cd", "8b", 0.1264, 0.3477, 0.2016], ["P", "8b", 0.0202, 0.0231, 0.626], ["P", "8b", 0.1925, 0.7147, 0.4348]], "relaxed_in": "r²SCAN", "starting_structure": "a calculated one from the Materials Project"}, "values": {"host_band_gap_eV": 2.14, "stable_charges": [1, -1], "transition_levels": [{"charges": "+1/-1", "above_valence_band_eV": 1.44, "below_conduction_band_eV": 0.7}], "formation_energy_with_fermi_level_at_valence_band_top_eV": {"+1": 0.41, "0": 2.43, "-1": 3.3}, "formation_energy_with_fermi_level_in_mid_gap_eV": 1.48, "growth_for_these_energies": {"favours_the_defect": "most", "chemical_potentials_from_elements_at_0_K_eV": {"H": -0.71}, "in_equilibrium_with": ["H₂ gas at 1000 K and 1 bar"]}}, "ground_state": {"method": "r²SCAN", "program": "our DFT code", "energy_above_hull_meV_per_atom": 0, "magnetic_order": "none"}, "notes_on_the_results": {"notes": ["Aligned by the mean electrostatic potential, HSE06's valence-band top lies 0.28 eV below r²SCAN's, and its conduction-band bottom 0.20 eV above r²SCAN's, whose gap is 1.67 eV with the supercell's settings. Unless it is said below, a deep level stays put while those edges move, so its depth changes by that edge's shift.", "The level (+1/−1) takes more than one electron at once (negative U), and there the charge 0 lies 0.57 eV higher.", "At a charge of +1, it has 1 P at 1.43 Å. At a charge of −1, it has 1 P at 1.44 Å, and one P atom has moved 0.9 Å towards it.", "H is bonded at −1 as it is at +1, so it isn't a hydride there, and the two electrons are on the host."]}, "run_times": {"this_property": ["Our DFT code, r²SCAN single point (24 atoms, 18 k-points): 18 s on 4 vCPUs (AMD EPYC).", "Our DFT code, HSE06 single point with band energies (24 atoms, 18 k-points, bands at 4 k-points): 2.9 min on 16 vCPUs (AMD EPYC).", "Our DFT code, r²SCAN single point with band energies (24 atoms, 36 k-points, bands at 4 k-points): 22 s on 4 vCPUs (AMD EPYC).", "Our DFT code, r²SCAN DFPT Γ-point phonons, permittivity and Born charges with their ground state (24 atoms, 32 k-points, further k-points of its own for the field's response): 2.2 min on 16 vCPUs (AMD EPYC).", "pydefect, finite-size charge corrections, 14 runs: 2 to 3 s each on 4 vCPUs (AMD EPYC), summing to 39 s.", "Its runs, timed or not, include those on the perfect crystal, and any on an element, but not those behind its hull of competing phases."]}}